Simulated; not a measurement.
{"formula": "La3YO6", "space_group": "Ia-3", "property": "point defect", "of": {"defect": "Mg on Y's site"}, "method": {"name": "DD-RSH-CAM supercell at one k-point, with the atoms relaxed from where r²SCAN left them after a search in PBEsol, and corrected for its size, with r²SCAN's changes of energy in a larger supercell of 160 atoms", "program": "VASP 6.6.1, with our DFT code for the band gap and the permittivities, and pydefect 0.10.1 for the correction", "known_error": "Four deep acceptors' levels were 0.4 to 1.2 eV deeper than measured; those tests had no larger supercell and no relaxation in the hybrid."}, "notes": ["This Mg has no valence electron left to give once the defect's charge is −1, so at +1 the further holes are on the host's atoms. Only the nearest neighbours are listed, so longer bonds may be left out.", "In our tests on nine oxides of Zn, Cd or main-group metals, DD-RSH-CAM's gap was always wider than the measured one, by 0.7 eV on average. So this gap may be too wide, and levels may lie nearer one edge or both than is given.", "The remaining notes are on the crystal's structure and ground state.", "The gap in r²SCAN is typically 20 to 30% too narrow, by our tests."], "caution": "Some of these results are doubtful; see the notes after them.", "structure": {"cell": {"a": 11.192}, "sites": [["La", "24d", 0.2815, 0, 0.25], ["Y", "8a", 0, 0, 0], ["O", "48e", 0.0954, 0.1343, 0.6266]], "relaxed_in": "r²SCAN", "starting_structure": "an ordered model of a disordered alloy, made by putting other elements into a structure from the Materials Project or the Crystallography Open Database and relaxing it with the learned potential PET-OMat"}, "values": {"host_band_gap_eV": 5.87, "stable_charges": [2, 1, -1], "further_charges_may_be_stable": true, "transition_levels": [{"charges": "+2/+1", "above_valence_band_eV": 1.76, "below_conduction_band_eV": 4.11}, {"charges": "+1/-1", "above_valence_band_eV": 2.05, "below_conduction_band_eV": 3.81}]}, "ground_state": {"method": "r²SCAN", "program": "our DFT code", "energy_above_hull_meV_per_atom": 23, "magnetic_order": "none"}, "notes_on_the_results": {"notes": ["Charges from +3 to −1 were calculated, in a supercell of 80 atoms whose images lie 11.2 Å apart. There, at one mean-value k-point, away from Γ, VASP relaxed 18 defect structures with PBEsol, and then, with r²SCAN, the best at each charge that the defect held. A relaxation stops, often at its first step in the second functional, once it is predicted to gain under 4 meV more in the first or 8 meV in the second, and that gain is counted. One that runs out of steps may have up to 50 meV left. The size correction (after Kumagai and Oba) uses a static permittivity of 16.4.", "VASP then relaxed the perfect cell and five of the defect's structures in DD-RSH-CAM, on the same lattice. The perfect cell's atoms moved by up to 0.02 Å, which gained 0.10 eV, and the defect's structures were given the same moves beforehand. The valence-band top is the perfect cell's highest level, moved by r²SCAN's step from its k-point to the true top. The gap of 5.87 eV is DD-RSH-CAM's by our DFT code on r²SCAN's structure, plus the 0.05 eV by which relaxing widened it at the cell's k-point. DD-RSH-CAM's share of exact exchange falls from 100% at short range to 25% at long range, which is the inverse of the crystal's electronic permittivity, and is half way between at 0.4 Å.", "With r²SCAN, VASP also relaxed the states that are stable or nearly so in a larger supercell, of 160 atoms whose images lie 15.8 Å apart, and corrected them likewise. That changed their energies by −0.01 eV at +1, −0.05 eV at 0 and +0.01 eV at −1. DD-RSH-CAM wasn't run in that cell, and its energies at those charges are given the same changes.", "As the Fermi level rises through the gap, the defect's charge goes from +2 to +1, then −1. (+2/+1) lies 1.76 eV above the valence-band top and 4.11 eV below the conduction-band bottom. (+1/−1) lies 2.05 eV above the valence-band top and 3.81 eV below the conduction-band bottom. It takes more than one electron at once, but there the charge 0 lies 0.10 eV higher, so near that a negative U isn't shown.", "Counting from the valence-band top, the study from r²SCAN's energies, in HSE06's gap of 4.5 eV, has (+1/0) unsettled at 0.85 eV; (0/−1) at 1.05 eV. That puts (0/−1) 3.47 eV below HSE06's conduction-band bottom. That study's energy at a charge of 0 isn't plain r²SCAN's, whose self-interaction tends to spread a carrier. The trapped hole's energy is taken from its orbital, as calculated in the same structure without that carrier.", "At a charge of −1, it has 3 O at 2.01 Å, where Y had 6 O at 2.32 Å (of which 3 O are now 2.97 to 3.03 Å away), and lies 0.6 Å off the site. At a charge of +1, it has 5 O at 2.03 to 2.46 Å, where Y had 6 O at 2.32 Å (of which 1 O is now 2.59 Å away), and lies 0.4 Å off the site, and 2 O atoms have moved 0.7 to 0.9 Å towards the defect's site, and two O have formed a bond of 1.48 Å. At a charge of +2, with one unpaired electron and 95% of the atoms' spin on two O, it has 4 O at 1.96 to 2.11 Å, where Y had 6 O at 2.32 Å (of which 2 O are now 2.64 to 3.33 Å away), and lies 0.8 Å off the site, and one O atom has moved 1.5 Å towards the defect's site, and two O have formed a bond of 1.31 Å.", "At a charge of +3 the run of a structure that isn't among the stable ones in r²SCAN didn't finish soundly, and is left out.", "The defect's own relaxation in DD-RSH-CAM gained 0.42 eV at +2, 0.12 eV at +1, 0.22 eV at 0 and 0.10 eV at −1. With self-interaction taken out, the study in r²SCAN traps a hole 1.05 eV from the valence-band top, at a charge of 0. Methods can differ by half an eV or more on such a carrier, even on one structure.", "The following capture's numbers are only for information, and aren't settled, since one of its two states isn't counted as stable. At a charge of 0 the defect can capture an electron from the conduction-band bottom, which frees 3.91 eV. The atoms then move, by 5.3 amu^½ Å in mass-weighted distance, and give 1.72 eV to phonons, so the emission peaks at 2.19 eV. Of that relaxation, 0.36 eV is the correction for the cell's size, mostly for the ions' polarisation beyond it. The motion and its forces are only those within the cell. By the forces that set off that motion, the phonons' mean energy is 41 meV, and so the Huang–Rhys factor is 42. That makes the band 0.63 eV wide at half its height in the cold, and 0.77 eV at 300 K. The two states' parabolas cross 0.70 eV up, which is the classical barrier to capture without light. Any error in DD-RSH-CAM's gap passes into these energies. This capture is at the level (0/−1), 1.95 eV above the valence-band top and 3.91 eV below the conduction-band bottom. That isn't among the levels above, since the state at a charge of 0 misses being stable by 0.10 eV where it comes nearest. In that state, with one unpaired electron and 87% of the atoms' spin on one O, it has 5 O at 2.03 to 2.35 Å, where Y had 6 O at 2.32 Å (of which 1 O is now 3.33 Å away), and lies 0.4 Å off the site.", "Much of the conduction-band bottom lies on La, whose 4f levels r²SCAN misplaces, so the defect's levels are less sure than usual.", "The remaining notes are on the crystal's structure and ground state.", "Another structure of this formula, one built by analogy in space group R-3, lies 20 meV per atom below the crystal."]}, "run_times": {"this_property": ["Our DFT code, r²SCAN DFPT permittivity and Born charges with their ground state (40 atoms, 3×3×3 k-mesh, further k-points of its own for the field's response): 42 s on 16 vCPUs (AMD EPYC).", "Our DFT code, RPA@r²SCAN dielectric matrix at one q-point with its ground state (40 atoms, 1 k-point, 2,924 empty bands, 100 eV screening cutoff): 2.3 min on 16 vCPUs (AMD EPYC).", "Our DFT code, DD-RSH-CAM single point (40 atoms, 2×2×2 k-mesh): 1.8 min on 16 vCPUs (AMD EPYC).", "Our DFT code, DD-RSH-CAM's screened stand-in single point with band energies (40 atoms, 2×2×2 k-mesh, bands at 1 k-point): 3.5 min on 16 vCPUs (AMD EPYC).", "Our DFT code, r²SCAN single point (40 atoms, 3×3×3 k-mesh): 16 s on 4 vCPUs (AMD EPYC).", "Our DFT code, HSE06 single point with band energies (40 atoms, 2×2×2 k-mesh, bands at 1 k-point): 2.9 min on 16 vCPUs (AMD EPYC).", "Our DFT code, r²SCAN single point with band energies (40 atoms, 3×3×3 k-mesh, bands at 4 k-points): 8 s on 16 vCPUs (AMD EPYC).", "Our DFT code, r²SCAN DFPT Γ-point phonons, permittivity and Born charges with their ground state (40 atoms, 3×3×3 k-mesh, further k-points of its own for the field's response): 2.1 min on 16 vCPUs (AMD EPYC).", "pydefect, finite-size charge corrections, 38 runs: 2 to 7 s each on 4 vCPUs, summing to 2.2 min.", "Its runs, timed or not, include those on the perfect crystal, and the semilocal search for the defect's structures."]}}